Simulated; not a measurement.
{"formula": "SrCuZnF6", "space_group": "C2", "property": "orbital make-up of the electronic states", "method": {"name": "r²SCAN+U (U = 3 eV on Cu), with Löwdin's projections of the states", "program": "our DFT code", "known_error": "In our tests on eleven compounds of Cr to Ni, VASP's U, which acts on other orbitals than our DFT code's, gave the d states 1 to 9 points more of the valence edge, in one made the lowest empty state another band's, and moved the d states' centre up by up to 0.4 eV and the anion's p down by up to 0.6 in the five where those were compared, while another choice of orbitals often changes a share by 10 to 60% of itself."}, "notes": ["Our DFT code projects the states on free atoms' orbitals, made orthogonal by Löwdin's method, and our own script averages over energy, so counts and shares are approximate.", "A shell's centre is the mean energy of the middle 80% of its filled states, over all its element's atoms, and its marks are the means around their 10% and 90% points. Its count includes its share of the bonds, so a formally empty shell has one too.", "What a shell has below the lowest energy that is counted, as in the 2s bands of N, O and F, is left out, so its count can be short.", "In our tests against measurement (in arXiv:1505.05245 and arXiv:2007.11150), r²SCAN put the d states of Zn and Cd 1.6 to 3.2 eV too high.", "Energies are from the valence-band top, and states are counted down to −12 eV, or −17 for Zn 3d. A shell may have gaps between its marks, so its centre is a mean and needn't be a level. Weight in a distant band can pull a mark far out, and the centre too.", "The U lowers the filled states of the shell that it acts on and raises the empty ones, so these figures depend on its size.", "The shares of the highest filled and the lowest empty state are means over any states that are degenerate with them. Those within 0.3 eV can differ, since a flatter band nearby can outweigh that state.", "The rest of the states lies in shells that aren't named, such as most elements' outer s, or in no orbital, as between the atoms. Most metals' empty p shells aren't projected on, so their neighbours' counts and shares take in part of that weight.", "The empty d shell of Sr is projected on for the shares, and not for the counts.", "The d shell of Sr is wide enough to take in part of the neighbours' states, so its weight in the filled states can be too high.", "The remaining notes are on the crystal's structure and ground state.", "In our tests on five chlorides and bromides, the gap in r²SCAN with a U was up to 1.5 eV too narrow. We have tested no fluoride, whose gap may be several eV too narrow.", "r²SCAN+U can choose the wrong magnetic order, or give one to a crystal that really has none.", "With a U, an order of the d orbitals can distort a crystal far more than it really does."], "caution": "The crystal's structure or ground state is in some doubt; see the notes after the results.", "values": {"filled_shells": {"Cu 3d": {"electrons_per_atom": 9.1, "centre_eV": -2.94, "lower_mark_eV": -5.3, "upper_mark_eV": -0.7}, "Zn 3d": {"electrons_per_atom": 10.0, "centre_eV": -3.25, "lower_mark_eV": -4.8, "upper_mark_eV": -1.0}, "F 2p": {"electrons_per_atom": 5.8, "centre_eV": -2.99, "lower_mark_eV": -4.9, "upper_mark_eV": -1.3}}, "shares_within_0.3_eV_of_the_valence_band_top_percent": {"Cu 3d": 55, "F 2p": 41, "Zn 3d": 1, "Sr 4d": 1, "the rest": 2}, "shares_within_0.3_eV_of_the_conduction_band_bottom_percent": {"Cu 3d": 80, "F 2p": 16, "Sr 4d": 1, "the rest": 3}, "shares_of_the_highest_filled_state_percent": {"Cu 3d": 53, "F 2p": 43, "Zn 3d": 1, "the rest": 1}, "shares_of_the_lowest_empty_state_percent": {"Cu 3d": 80, "F 2p": 15, "Sr 4d": 1, "the rest": 4}, "other_spins_edge_below_the_valence_band_top_eV": 0.51, "other_spins_edge_above_the_conduction_band_bottom_eV": 2.1, "top_and_bottom_have_opposite_spins": false}, "structure": {"cell": {"a": 5.2, "b": 9.335, "c": 5.226, "beta": 91.45}, "sites": [["Sr", "2a", 0, 0, 0], ["Cu", "2b", 0, 0.3339, 0.5], ["Zn", "2b", 0, 0.6641, 0.5], ["F", "4c", 0.1378, 0.5054, 0.2837], ["F", "4c", 0.1861, 0.1854, 0.2739], ["F", "4c", 0.1916, 0.8229, 0.2988]], "relaxed_in": "r²SCAN+U (U = 3 eV on Cu)", "starting_structure": "a calculated one from the Alexandria database"}, "ground_state": {"method": "r²SCAN+U", "program": "our DFT code", "energy_above_hull_meV_per_atom": 33, "magnetic_order": "ferromagnetic", "kind_of_order_is_decided_in_this_method": false}, "notes_on_the_results": {"notes": ["The remaining notes are on the crystal's structure and ground state.", "The crystal's relaxation began in space group P312 with 9 atoms in the primitive cell, and didn't keep that symmetry.", "The magnetic order is undecided, since the lowest states are too close to rank with confidence.", "The gap depends on the order: in r²SCAN+U and on the same k-points, another state, with opposed spins and no net moment, has a gap that is 0.05 eV wider.", "The electrons with a U may settle in several states, and this is the lowest that a search found in this cell."]}, "run_times": {"this_property": ["Our DFT code, r²SCAN+U single point with density of states, 2 runs (9 atoms, 180 k-points, 1,584-point k-mesh for the density of states, spin-polarised): 65 to 66 s each on 16 vCPUs (AMD EPYC).", "Of these, the runs added for the analysis of the shells (methods run: r²SCAN+U) used 18 vCPU-minutes.", "Of these, the runs added for the analysis of the band edges (methods run: r²SCAN+U) used 17 vCPU-minutes.", "A calculation may also rest on runs that weren't added for it."]}}